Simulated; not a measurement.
{"formula": "Ti2V2Mo5", "space_group": "P1", "property": "orbital make-up of the electronic states", "method": {"name": "r²SCAN, with Löwdin's projections of the states", "program": "our DFT code", "known_error": "In our tests on 61 crystals, our DFT code and VASP agreed within 0.05 eV on a centre and 1 point on a share nine times in ten, but another choice of orbitals often changes a share by 10 to 60% of itself, and typically moves a centre by 0.1 eV, or by 0.3 for an early metal's d and 0.7 for a metal's p."}, "notes": ["Our DFT code projects the states on free atoms' orbitals, made orthogonal by Löwdin's method, and our own script averages over energy, so counts and shares are approximate.", "A shell's centre is the mean energy of the middle 80% of its filled states, over all its element's atoms, and its marks are the means around their 10% and 90% points. Its count includes its share of the bonds, so a formally empty shell has one too.", "Energies are from the Fermi level, and states are counted down to −17 eV. A shell may have gaps between its marks, so its centre is a mean and needn't be a level. Weight in a distant band can pull a mark far out, and the centre too.", "Densities of states are of both spins, and are converged to about 5%, except beside narrow peaks and in dips. Those at the Fermi level are averaged over about 0.1 eV, so beside a steep edge they take in its tail.", "The rest of the states lies in shells that aren't named, such as most elements' outer s, or in no orbital, as between the atoms. Most metals' empty p shells aren't projected on, so their neighbours' counts and shares take in part of that weight."], "caution": "The crystal's structure or ground state is in some doubt; see the notes after the results.", "values": {"filled_shells": {"Ti 3d": {"electrons_per_atom": 2.8, "centre_eV": -1.58, "lower_mark_eV": -3.5, "upper_mark_eV": -0.3}, "V 3d": {"electrons_per_atom": 3.8, "centre_eV": -1.48, "lower_mark_eV": -3.3, "upper_mark_eV": -0.3}, "Mo 4d": {"electrons_per_atom": 5.3, "centre_eV": -2.22, "lower_mark_eV": -3.8, "upper_mark_eV": -0.6}}, "states_at_the_fermi_level_per_eV_per_atom": 0.89, "mean_states_per_eV_per_atom_in_ranges_from_the_fermi_level": {"−1.5 to 0 eV": 1.27, "−0.3 to 0 eV": 1.02, "0 to 0.3 eV": 0.8, "0 to 1.5 eV": 0.66}, "shares_at_the_fermi_level_percent": {"Mo 4d": 33, "V 3d": 27, "Ti 3d": 25, "the rest": 16}, "states_at_the_fermi_level_per_eV_per_atom_of_its_element": {"Ti 3d": 1.0, "V 3d": 1.07, "Mo 4d": 0.52}}, "structure": {"cell": {"a": 5.167, "b": 6.822, "c": 8.709, "alpha": 107.88, "beta": 90.82, "gamma": 109.57}, "sites": [["Ti", "1a", 0, 0, 0], ["Ti", "1a", 0.114, 0.4547, 0.117], ["Ti", "1a", 0.5565, 0.2273, 0.5607], ["Ti", "1a", 0.6814, 0.681, 0.6749], ["V", "1a", 0.1191, 0.4529, 0.6107], ["V", "1a", 0.2498, 0.8993, 0.7192], ["V", "1a", 0.6896, 0.6795, 0.1691], ["V", "1a", 0.7918, 0.1239, 0.2825], ["Mo", "1a", 0.2359, 0.9011, 0.2314], ["Mo", "1a", 0.3409, 0.3422, 0.8378], ["Mo", "1a", 0.3437, 0.3418, 0.3364], ["Mo", "1a", 0.4429, 0.7845, 0.9508], ["Mo", "1a", 0.4497, 0.7831, 0.4427], ["Mo", "1a", 0.5595, 0.2286, 0.0575], ["Mo", "1a", 0.7921, 0.1241, 0.7819], ["Mo", "1a", 0.8951, 0.5605, 0.395], ["Mo", "1a", 0.8972, 0.5617, 0.8891], ["Mo", "1a", 0.9975, 0.006, 0.5033]], "relaxed_in": "r²SCAN", "starting_structure": "a calculated one from the Alexandria database"}, "ground_state": {"method": "r²SCAN", "program": "our DFT code", "energy_above_hull_meV_per_atom": 35, "magnetic_order": "antiferromagnetic", "kind_of_order_is_decided_in_this_method": false}, "notes_on_the_results": {"notes": ["Within 1.5 eV of the Fermi level the density of states, per eV and atom and averaged over about 0.1 eV, is highest (1.40) at −0.60 eV. Within 1.5 eV of the Fermi level it is lowest (0.52) at +0.60 eV.", "The remaining notes are on the crystal's structure and ground state.", "The magnetic order is undecided, since the lowest states are too close to rank with confidence. DFT often gives a metal weak moments that the real one lacks, so this one's may not be real."]}, "run_times": {"this_property": ["Our DFT code, r²SCAN single point with density of states (36 atoms, 105 k-points, 624-point k-mesh for the density of states, spin-polarised): 1.8 h on 16 vCPUs (Intel Xeon)."]}}